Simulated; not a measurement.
{"formula": "CaNiAs2", "space_group": "I4/mmm", "property": "optical response and colour of a metal", "method": {"name": "r²SCAN", "program": "dft", "known_error": "In our tests on 21 metals, its reflectance near 633 nm missed the measured one by 4 percentage points in the median, but by 19 to 28 in copper, TiN and AuAl₂, and in an earlier test by 38 in VN."}, "notes": ["The spectrum is that of independent particles, without local fields or spin–orbit coupling. The free electrons' damping isn't calculated, but taken as 0.1 eV. The transitions between bands are smeared by 0.1 eV, and their lifetimes, which would smooth peaks and dips, are left out.", "A reflectance is a flat surface's at normal incidence, and the colour is that of its mirror reflection in daylight. They and ε are means over polarisations. The film is free-standing and has that mean ε, and the sunlight is AM1.5G. The sphere is far smaller than the wavelength, and a value for a range is a mean over photon energy.", "The lowest plasmon is taken as the first energy at which ε₁ rises through zero with an ε₂ under 2, or under 5 if that zero is sharp. The strongest peak of energy loss can lie far higher. Over 8 eV ε₁ often grazes zero, so the plasmon can be many eV wide, and another zero could have counted. Its energy hasn't been tested against measurement."], "values": {"unscreened_plasma_energy_of_free_electrons_eV": 4.85, "least_unscreened_plasma_energy_over_polarisations_eV": 1.51, "polarisation_of_plasmon_and_onset": "across c", "lowest_plasmon_eV": 15.93, "interband_onset_eV": null, "reflectance_percent": {"450 nm": 47, "550 nm": 55, "633 nm": 64, "650 nm": 65}, "permittivity_at_633_nm": {"ε1": -9.2, "ε2": 9.7}, "interband_ε2": {"0.5 eV": 133, "0.75 eV": 40, "1 eV": 18, "1.25 eV": 15, "1.5 eV": 11, "2 eV": 8.8, "3 eV": 4.9, "5 eV": 6.1}, "plasmonic_quality_−ε1/ε2_at_633_nm": 0.94, "colour_CIELAB": {"L*": 80, "a*": 3, "b*": 10, "C*": 10}, "sunlight_absorbed_by_an_opaque_piece_percent": 37, "daylight_through_a_10_nm_film_percent": 48, "width_of_hyperbolic_range_eV": 0.28, "absorption_of_a_small_sphere_in_water_um2_per_um3": {"400 to 700 nm": 25, "700 to 1350 nm": 4.0}, "mean_interband_ε2_from_800_to_2500_nm": 33}, "structure": {"cell": {"a": 3.958, "c": 19.578}, "sites": [["Ca", "4e", 0, 0, 0.118], ["Ni", "4d", 0, 0.5, 0.25], ["As", "4c", 0, 0.5, 0], ["As", "4e", 0, 0, 0.313]], "relaxed_in": "r²SCAN", "starting_structure": "a calculated one from the Alexandria database"}, "ground_state": {"method": "r²SCAN", "program": "dft", "energy_above_hull_meV_per_atom": 49, "magnetic_order": "none"}, "notes_on_the_results": {"notes": ["The free electrons' plasma energy is 4.85 eV (5.8 across c and 1.5 along c). The plasmon is given for light polarised across c, where the crystal conducts best. That polarisation's ε₁ first rises through zero at 3.80 eV, but with an ε₂ of 4.8 that is too damped to count as a plasmon. With such a loss a zero counts only if its width is under a fifth of its energy, and this one's width is 2.59 eV. The lowest zero that is sharp, or has little loss, is the plasmon at 15.93 eV.", "Up to 8 eV, the mean ε₂ of the transitions between bands has local peaks of 7.6 at 5.8 eV and 6.5 at 7.5 eV. For light polarised across c, the ε₂ of the transitions between bands is already over 1 at 0.3 eV, the lowest energy that is looked at, so no onset is given. A clear window, in which it stays under 1 just above the plasmon, is looked for only where the plasmon lies under 5 eV.", "At 633 nm, by axis, ε is −14 + 9.7i across c and 0.17 + 9.7i along c. Depending on the polarisation, it reflects 76% across c and 41% along c, a contrast of 34 points by the unrounded values.", "Between 0.5 and 5 eV, a small sphere of it in water absorbs with its most prominent peak at 3.36 eV, where its cross-section for each volume is 63 μm² per μm³ and ε is −2.7 + 3.9i for the polarisation that absorbs most. The sphere's plasmon needs ε₁ near −3.5 and a small ε₂.", "From 1.16 eV to 1.44 eV the crystal is hyperbolic: ε₁ is negative for one polarisation and positive for another, and in both larger in size than ε₂. The loss matters least at 1.28 eV, where ε is −39 + 19i across c and 9.8 + 8.0i along c. Its lower end is set by the positive ε₁, and just beyond it ε is 7.0 + 7.1i along c. Its upper end is set by the positive ε₁, and just beyond it ε is 11 + 12i along c. The next widest such range is from 2.41 to 2.63 eV.", "The remaining notes are on the crystal's structure and ground state.", "Another structure of this formula, one from Alexandria in space group Cmcm, lies 11 meV per atom below the crystal."]}, "run_times": {"this_property": ["r²SCAN single point with independent-particle optics (8 atoms, 512 k-points, 125 bands, k·p interpolation between the k-points): 1.9 min on 4 vCPUs (AMD EPYC)."]}}